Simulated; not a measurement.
{"formula": "Ca2Pd5Au2In", "space_group": "P4/mbm", "property": "orbital make-up of the electronic states", "method": {"name": "r²SCAN, with Löwdin's projections of the states", "program": "our DFT code", "known_error": "In our tests on 61 crystals, our DFT code and VASP agreed within 0.05 eV on a centre and 1 point on a share nine times in ten, but another choice of orbitals often changes a share by 10 to 60% of itself, and typically moves a centre by 0.1 eV, or by 0.3 for an early metal's d and 0.7 for a metal's p."}, "notes": ["Our DFT code projects the states on free atoms' orbitals, made orthogonal by Löwdin's method, and our own script averages over energy, so counts and shares are approximate.", "A shell's centre is the mean energy of the middle 80% of its filled states, over all its element's atoms, and its marks are the means around their 10% and 90% points. Its count includes its share of the bonds, so a formally empty shell has one too.", "Energies are from the Fermi level, and states are counted down to −12 eV, or −17 for In 5s and In 5p. A shell may have gaps between its marks, so its centre is a mean and needn't be a level. Weight in a distant band can pull a mark far out, and the centre too.", "Densities of states are of both spins, and are converged to about 5%, except beside narrow peaks and in dips. Those at the Fermi level are averaged over about 0.1 eV, so beside a steep edge they take in its tail.", "The rest of the states lies in shells that aren't named, such as most elements' outer s, or in no orbital, as between the atoms. Most metals' empty p shells aren't projected on, so their neighbours' counts and shares take in part of that weight.", "The empty d shell of Ca is projected on for the shares, and not for the counts.", "The d shell of Ca is wide enough to take in part of the neighbours' states, so its weight at the Fermi level can be too high.", "These states are calculated without spin–orbit coupling, which would split Au 5d and In 5p."], "structure": {"cell": {"a": 9.682, "c": 4.048}, "sites": [["Ca", "4g", 0.169, 0.669, 0], ["Pd", "2c", 0, 0.5, 0.5], ["Pd", "8j", 0.0621, 0.1965, 0.5], ["Au", "4g", 0.3708, 0.8708, 0], ["In", "2a", 0, 0, 0]], "relaxed_in": "r²SCAN", "starting_structure": "a calculated one from the Alexandria database"}, "values": {"filled_shells": {"Pd 4d": {"electrons_per_atom": 9.5, "centre_eV": -2.48, "lower_mark_eV": -4.4, "upper_mark_eV": -1.2}, "Au 5d": {"electrons_per_atom": 9.7, "centre_eV": -4.79, "lower_mark_eV": -5.6, "upper_mark_eV": -2.2}, "In 5s": {"electrons_per_atom": 1.3, "centre_eV": -5.75, "lower_mark_eV": -7.4, "upper_mark_eV": -1.6}, "In 5p": {"electrons_per_atom": 2.1, "centre_eV": -2.89, "lower_mark_eV": -5.4, "upper_mark_eV": -0.4}}, "states_at_the_fermi_level_per_eV_per_atom": 0.32, "mean_states_per_eV_per_atom_in_ranges_from_the_fermi_level": {"−1.5 to 0 eV": 0.72, "−0.3 to 0 eV": 0.27, "0 to 0.3 eV": 0.36, "0 to 1.5 eV": 0.31}, "shares_at_the_fermi_level_percent": {"Pd 4d": 28, "In 5p": 21, "Ca 3d": 11, "Au 5d": 4, "In 5s": 2, "the rest": 33}, "states_at_the_fermi_level_per_eV_per_atom_of_its_element": {"Ca 3d": 0.18, "Pd 4d": 0.18, "Au 5d": 0.059, "In 5s": 0.077, "In 5p": 0.69}}, "ground_state": {"method": "r²SCAN", "program": "our DFT code", "energy_above_hull_meV_per_atom": 45, "magnetic_order": "none"}, "notes_on_the_results": {"notes": ["Within 1.5 eV of the Fermi level the density of states, per eV and atom and averaged over about 0.1 eV, is highest (1.33) at the lower end of that range. Within 1.5 eV of the Fermi level it is lowest (0.21) at +1.20 eV."]}, "run_times": {"this_property": ["Our DFT code, r²SCAN single point with density of states, 2 runs (20 atoms, 144 k-points, 784-point k-mesh for the density of states): 38 to 82 s each on 16 vCPUs.", "Of these, the runs added for the analysis of the shells (methods run: r²SCAN) used 10 vCPU-minutes.", "Of these, the runs added for the analysis of the Fermi level (methods run: r²SCAN) used 22 vCPU-minutes.", "A calculation may also rest on runs that weren't added for it."]}}